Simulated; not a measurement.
{"formula": "UO", "space_group": "Fm-3m", "property": "relaxed structure and ground state", "method": {"name": "optB86b-vdW", "program": "VASP 6.6.1", "in_general": "The crystal is relaxed with density functional theory in VASP, a plane-wave PAW code, using optB86b-vdW, a nonlocal van der Waals functional, with spin. DFT starts from a learned potential's guess (PET-MAD or PET-OMat) where that lies near the starting structure, and from the starting structure too where the guess goes far. A few collinear magnetic orders are tried wherever a moment survives, and the relaxation keeps the starting symmetry unless such an order lowers it. All this is at 0 K, for perfectly ordered crystals, without zero-point energy, spin–orbit coupling or a Hubbard U. VASP gives the energies, forces and stresses, and our own optimiser moves the atoms and the cell, with the stress corrected for the finite cutoff.", "caveats": ["The moments on uranium are the spins alone, without the orbital moment, which opposes the spin and is usually as large or larger. The real moments on uranium, and their order, may be quite different, and in many such metals they vanish.", "Spin–orbit coupling, which is left out, splits the 5f bands of uranium, and DFT can miss strong correlation in them, so the real states at the Fermi level may be quite different.", "A partly filled f shell can have several states, which VASP didn't search, so this one may not be the lowest. We haven't tested this functional against measurements on such crystals.", "The ground state's runs didn't search the filling of the open d or f shell, so a state of lower energy, perhaps with a gap, may have been missed.", "Rock-salt UO is known only with some C or N in place of O. This is the ideal pure compound."]}, "notes": ["The moments on uranium are the spins alone, without the orbital moment, which opposes the spin and is usually as large or larger. The real moments on uranium, and their order, may be quite different, and in many such metals they vanish.", "Uranium has no stable isotope, so this crystal is radioactive.", "A partly filled f shell can have several states, which VASP didn't search, so this one may not be the lowest. We haven't tested this functional against measurements on such crystals."], "caution": "Some of these results are doubtful; see the notes after them.", "values": {"volume_Å3_per_atom": 14.12, "density_g_per_cm3": 14.94, "formation_energy_eV_per_atom": -2.407, "band_gap_eV": 0.0, "magnetic_order": "ferromagnetic", "net_spin_moment_μB_per_formula_unit": 1.9, "largest_atomic_spin_moment_μB": 1.52}, "structure": {"cell": {"a": 4.834}, "sites": [["U", "4a", 0, 0, 0], ["O", "4b", 0.5, 0.5, 0.5]], "relaxed_in": "optB86b-vdW", "starting_structure": "a calculated one from the Materials Project", "before_relaxation": {"space_group": "Fm-3m", "cell": {"a": 4.863}, "sites": [["U", "4a", 0, 0, 0], ["O", "4b", 0.5, 0.5, 0.5]]}}, "notes_on_the_results": {"notes": ["Relaxed UO: space group Fm-3m, 2 atoms in the primitive cell, 14.12 Å³ per atom, 14.94 g/cm³", "Neighbours: U has 6 O at 2.42 Å [UO₆ octahedron]. O has 6 U at 2.42 Å. The shortest U–U distance is 3.42 Å.", "Formation energy: −2.407 eV per atom, from α-U (space group Cmcm) and O₂ molecules.", "Magnetism: undecided, since the lowest states are too close to rank with confidence. One has opposed spins and no net moment, and the results here are for another, which is ferromagnetic, with a net moment of 1.90 μB per formula unit (μ₀M = 0.786 T). The pairs that O bridges at over 140° are U–O–U at 4.83 Å (180°). The moments within atomic spheres, whose radii are about 0.4 of each atom's shortest bond and so grow with it, are U 1.52, O −0.04 μB.", "This is the lowest state found from 15 collinear starts. On the structure relaxed from parallel spins, rougher runs with fewer k-points give the states these energies in meV per U, by the share of U–U pairs that are opposed: parallel, 0; 1/4 at 3.42 Å and half at 4.84 Å, +32; half at 3.42 Å and all at 4.84 Å, +40; 1/3 at 3.42 Å and 1/3 at 4.84 Å, +42. With each relaxed and with the full k-points, the best other state lies 4.8 meV per U higher. The list leaves out further states, from +83 up.", "Band gap (optB86b-vdW): none, so it is a metal. The density of states at the Fermi level, averaged over about 0.1 eV, is 2.10 per eV per atom. Its spin polarisation is 72%, in favour of the majority spin. Spin–orbit coupling, which is left out, splits the 5f bands of uranium, and DFT can miss strong correlation in them, so the real states at the Fermi level may be quite different."]}, "run_times": {"this_calculation": ["The learned potential PET-OMat, first guess at the structure, which DFT may not use (2 atoms): 12 s on 4 vCPUs (AMD EPYC).", "VASP, optB86b-vdW single point, 18 runs: from 10 s (2 atoms, 8×8×8 k-mesh, light settings) to 3.8 min (8 atoms, 1,024 k-points, spin-polarised) on 16 vCPUs, summing to 15 min.", "The learned potential PET-OMat, finite-difference Hessian to precondition DFT's relaxation, 8 runs: from 9 s (2 atoms) to 13 s (8 atoms) on 4 vCPUs (AMD EPYC), summing to 87 s.", "VASP, optB86b-vdW relaxation, 8 runs (spin-polarised): from 60 s (2 atoms, 12×12×12 k-mesh, 3 steps) to 11 min (8 atoms, 1,024 k-points, 4 steps) on 16 vCPUs, summing to 35 min.", "VASP, optB86b-vdW single point with band energies (2 atoms, 16×16×16 k-mesh, bands at 132 k-points, spin-polarised): 34 s on 16 vCPUs (AMD EPYC).", "Together these used 14 vCPU-hours."]}}